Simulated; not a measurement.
{"formula": "NbFeB", "space_group": "P-62m", "property": "magnetic ground state among collinear orders", "method": {"name": "r²SCAN", "program": "dft", "known_error": "On metals of V to Ni other than oxides and halides in our tests, it told rightly whether a magnet has a net moment or is an antiferromagnet in 82 of 96, made strong magnets' net moments 14% too large on average, and gave moments to 13 of 22 that have no magnetic order."}, "notes": ["The moments are spins alone, and a site's is that within a sphere whose radius is about 0.4 of its atom's shortest bond.", "The polarisation is averaged over about 0.1 eV.", "Moments that are too large can reverse the polarisation's sign, as they do in iron.", "A real form can lie above another if it is made at high pressure or temperature. DFT can also misrank two forms, as r²SCAN puts rutile above anatase, and hcp Co above bcc.", "r²SCAN puts the magnetic metals Cr, Fe and Co too low in energy beside many of their compounds, so one that has been made can seem unstable, most of all where that element is among its competing phases.", "In our tests r²SCAN made most magnetic metals' net moments too large, a few by over half. A weak moment can be several times too large, and even a large one may not be real."], "caution": "Some of these results are doubtful; see the notes after them.", "structure": {"cell": {"a": 6.036, "c": 3.171}, "sites": [["Nb", "3f", 0.4094, 0, 0], ["Fe", "3g", 0.7569, 0, 0.5], ["B", "1a", 0, 0, 0], ["B", "2d", "1/3", "2/3", 0.5]], "relaxed_in": "r²SCAN", "starting_structure": "a calculated one from the Materials Project"}, "values": {"magnetic_order": "ferrimagnetic", "kind_of_order_is_decided_in_this_method": true, "net_moment_μB_per_formula_unit": 0.36, "magnetisation_T": 0.13, "site_moments_μB": {"Nb": -0.03, "Fe": [1.54, -1.82]}, "spin_polarisation_at_fermi_level_percent": 28, "list_of_orders": [{"order": "the ground state's order (spins opposed in 2/3 of the Fe–Fe pairs at 2.51 Å, none at 3.16 Å, 2/3 at 4.03 Å and none at 6.00 Å)", "energy_meV_per_magnetic_atom": -118}, {"order": "spins opposed in 2/3 of the Fe–Fe pairs at 2.51 Å, none at 3.16 Å, half at 4.03 Å and 2/3 at 6.00 Å", "energy_meV_per_magnetic_atom": -103}, {"order": "spins opposed in 2/3 of the Fe–Fe pairs at 2.51 Å, all at 3.16 Å, 1/3 at 4.03 Å and 2/3 at 6.00 Å", "energy_meV_per_magnetic_atom": -15.4}, {"order": "spins opposed in 2/3 of the Fe–Fe pairs at 2.51 Å, all at 3.16 Å, half at 4.03 Å and none at 6.00 Å", "energy_meV_per_magnetic_atom": -13.9}, {"order": "parallel spins (0.8 μB on Fe)", "energy_meV_per_magnetic_atom": 0}]}, "ground_state": {"method": "r²SCAN", "program": "dft", "energy_above_hull_meV_per_atom": 62}, "notes_on_the_results": {"notes": ["By their coarse meshes of k-points, the list's energies can be several meV off.", "Another structure of this formula, one built by analogy in space group Cmcm, lies 9 meV per atom below the crystal.", "Spins are opposed in 2/3 of the Fe–Fe pairs at 2.54 Å and in none at 3.17 Å.", "This is the lowest state found from 16 collinear starts. The list's distances and energies, per Fe, are from rougher runs with fewer k-points, on the structure relaxed from parallel spins. With the two compared states relaxed and with the full k-points, this state lies 128 meV per Fe below parallel spins. The list leaves out further states, from −10.4 up.", "By our own fit to the orders' energies, the Fe–Fe pairs at 2.51 Å favour opposed spins, yet this order has 1/3 of them parallel. So a non-collinear order, which this search leaves out, is likely to be lower.", "In its magnetic order, a distortion shifts atoms by up to 0.01 Å, which is averaged out in the structure that is given."]}}